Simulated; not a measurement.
{"material": "amorphous SiO₂/largely crystalline HfO₂ with an oxide layer of 50% La and 50% Zr", "family": "dipole layers between amorphous silica and largely crystalline hafnia", "design": {"dopant": "Zr", "codopant": "La", "share": 50}, "added_cations_1e14_per_cm2": {"La": 3.63, "Zr": 3.63}, "method": "Learned potentials made this structure. NEP89 quenched the two films, and PET-MAD relaxed them, and then, with every mass set to 25 u, melted the middle of the stack at 5000 K, held it at 3200 K for 4.5 ps, cooled it to 1400 K in 9 ps and then to 100 K, and relaxed it. r²SCAN at 500 eV (PAW, Γ point, dipole correction) then relaxed it for up to 12 steps, towards 0.12 eV/Å. Atoms tagged 0 stayed where the potentials put them, and those tagged 2 moved as one body. The undoped stacks' and crystalline oxides' values were calculated beforehand in the DFT code, with the same PAW files. A threshold shift is the vacuum step of a blank, which is the same stack with a layer of HfO₂, less this stack's.", "check_against_measurements": "This method missed its check: for six elements, differences between mean shifts were 0.32 V off, where 0.25 was allowed and predicting no change gives 0.44. That supports a large change's direction, and not its size. The other quantities are unchecked. No measured shift was compared for Zr.", "limits": "There is no silicon channel, gate metal or fixed charge, and the layer was put at the interface by hand. The potentials have no explicit long-range electrostatics. PET-MAD's energies favour large dipoles more than r²SCAN's do, so it probably exaggerates differences between layers. The slab's free faces can set its gap. The melt's height is fixed by an assumed volume for each oxide, which the added thickness mostly repeats.", "note": "This is one small glass. Its step scatters from glass to glass by 0.6 to 1.2 V, depending on the layer, so only the mean of many is a prediction. A state's shares are as the DFT code divides it among the atoms, and another division would give other shares.", "zero_of_the_shifts": "The blank only adds HfO₂ to HfO₂, which should shift nothing, yet its vacuum step lies 0.26 ± 0.05 V from that of the stack with no layer, for an unknown cause. So the zero of these shifts is unsure by about that much, and those from the blank were mostly more negative than the measured ones.", "threshold_shift_of_all_cells_V": {"mean": -0.437, "standard_error": 0.067, "cells": 128, "mean_from_the_stack_with_no_layer": -0.173}, "r2SCAN": {"vacuum_step_hafnia_less_silica_eV": -1.776, "slab_gap_eV": 4.037, "highest_filled_state_shares": {"O": 0.95, "Si": 0.03, "Hf": 0.0, "La": 0.02, "Zr": 0.0}, "lowest_empty_state_shares": {"O": 0.39, "Si": 0.0, "Hf": 0.58, "La": 0.0, "Zr": 0.03}, "threshold_shift_V": -0.046, "largest_force_left_eV_per_angstrom": 0.132, "dopants": {"La": {"effective_coordination_number": 4.64, "oxygen_bond_angstrom": 2.39, "share_of_its_oxygens_on_Si": 0.31, "share_of_its_oxygens_on_Hf": 0.5}, "Zr": {"effective_coordination_number": 4.88, "oxygen_bond_angstrom": 2.064, "share_of_its_oxygens_on_Si": 0.28, "share_of_its_oxygens_on_Hf": 0.5}}, "Si_O_Si_bridges": 43, "oxygens_on_one_Si": 10, "O_O_bonds": 0}, "structure_from_the_learned_potentials": {"cell_angstrom": [10.5, 10.5, 29.0], "elements": "O O Si O O O O O O Si Si Si Si O O Si O Si O O O Si Si O O Si O O Si O O O O Si O Si Si O O Si O O O O O O O O Si O O O Si O O O O Si Si Si Si O Si Si O O O O O Si O O Hf O O Hf O Hf Hf O O O Hf Hf O O Hf O Hf O Hf O O O Hf O Hf O O O O O Hf O O O O O O O O O O O O O O O O Hf O O Hf Hf O O O Hf O O Hf Hf O O O Hf O O Hf Hf O Hf Hf Hf O La O O O Zr O Zr Zr O La O O O La O O O O La O Zr", "tags": "1100100101001000111011101110101010011110011010010110010101100001001110102121212121212111222222121111122122221112111121111112112222112222122121221111111111111111111111", "positions_angstrom": [[9.814, 3.108, 12.207], [4.56, 8.661, 9.758], [0.344, 5.976, 6.058], [9.718, 9.804, 5.246], [3.005, 4.78, 9.179], [4.152, 6.838, 7.745], [7.251, 0.693, 5.131], [7.771, 5.469, 11.473], [0.529, 8.757, 7.365], [6.051, 8.88, 10.442], [0.458, 9.596, 8.737], [3.5, 6.407, 6.318], [6.084, 5.515, 13.75], [6.832, 5.11, 6.608], [0.654, 3.058, 7.789], [5.507, 4.121, 6.476], [6.804, 10.128, 9.674], [9.807, 9.408, 11.461], [7.886, 5.584, 8.948], [6.113, 8.684, 7.75], [1.623, 2.241, 10.186], [4.491, 4.098, 9.382], [6.942, 5.905, 10.199], [4.323, 5.068, 5.861], [0.703, 8.654, 11.911], [2.1, 8.368, 11.074], [5.337, 5.18, 15.173], [5.189, 3.599, 7.984], [0.469, 2.091, 9.081], [5.562, 2.706, 5.604], [5.505, 5.169, 10.06], [8.28, 10.356, 7.334], [5.442, 1.82, 13.652], [6.818, 10.139, 8.017], [4.544, 0.043, 5.214], [2.743, 2.778, 11.249], [1.967, 5.307, 10.34], [5.809, 9.022, 12.043], [9.738, 9.308, 9.814], [5.759, 1.071, 5.768], [3.595, 9.379, 7.365], [5.128, 6.524, 12.845], [4.174, 2.87, 10.434], [9.48, 6.137, 6.987], [2.337, 4.33, 11.647], [8.721, 3.647, 7.338], [3.735, 7.748, 5.356], [1.8, 9.191, 9.682], [0.486, 8.895, 5.731], [9.49, 2.149, 9.785], [6.831, 7.512, 10.199], [1.92, 6.02, 6.535], [4.563, 8.34, 8.169], [7.466, 2.044, 11.675], [1.916, 9.595, 5.286], [7.511, 6.262, 14.079], [0.292, 7.362, 5.161], [4.689, 8.134, 12.882], [6.844, 2.458, 13.158], [8.717, 0.44, 5.862], [3.476, 9.358, 5.736], [0.119, 4.393, 5.579], [10.071, 3.192, 6.573], [9.065, 1.963, 11.338], [9.642, 1.796, 5.861], [0.574, 0.648, 8.361], [3.271, 8.593, 12.208], [2.726, 1.892, 12.59], [6.5, 4.054, 13.172], [8.234, 5.179, 7.475], [8.698, 8.629, 12.342], [5.866, 0.78, 7.364], [6.689, 5.984, 22.343], [10.299, 5.585, 20.148], [4.94, 7.097, 22.052], [4.516, 9.566, 16.113], [6.688, 4.611, 23.815], [4.84, 4.696, 19.83], [1.442, 3.32, 23.443], [8.716, 8.114, 18.689], [3.191, 4.611, 23.814], [6.632, 0.496, 20.213], [8.441, 8.57, 23.439], [3.475, 2.048, 18.468], [1.443, 9.826, 21.856], [3.169, 0.326, 15.292], [8.588, 4.762, 19.658], [2.546, 7.693, 16.479], [3.189, 5.984, 22.34], [3.19, 9.861, 23.815], [10.19, 0.737, 22.339], [10.19, 4.614, 23.816], [3.191, 2.17, 23.869], [6.691, 7.42, 23.868], [1.618, 9.675, 19.756], [1.442, 4.575, 21.859], [6.83, 7.226, 18.147], [9.846, 1.908, 16.379], [2.365, 6.826, 10.715], [10.332, 6.082, 16.927], [6.54, 8.506, 19.742], [8.439, 4.575, 21.86], [8.441, 3.32, 23.442], [7.622, 7.527, 16.322], [10.19, 2.172, 23.867], [3.19, 7.42, 23.865], [4.94, 1.849, 22.052], [10.19, 7.423, 23.867], [8.526, 0.362, 18.005], [2.269, 5.305, 17.927], [8.031, 1.926, 14.167], [8.439, 9.825, 21.855], [6.271, 10.395, 15.914], [1.228, 7.953, 18.86], [3.175, 0.633, 20.139], [10.178, 0.234, 20.144], [8.44, 7.1, 22.051], [3.158, 5.885, 20.193], [6.722, 5.609, 20.194], [7.872, 1.058, 16.067], [3.402, 8.582, 19.826], [9.371, 3.057, 19.294], [10.278, 1.55, 18.273], [6.69, 0.734, 22.342], [1.482, 2.748, 18.434], [5.044, 5.793, 18.098], [10.19, 9.863, 23.808], [1.442, 8.57, 23.439], [4.94, 9.822, 21.858], [1.442, 1.852, 22.052], [8.236, 9.791, 19.724], [1.579, 4.481, 19.622], [4.941, 4.573, 21.857], [6.691, 2.17, 23.868], [6.691, 9.861, 23.814], [4.941, 8.568, 23.441], [1.166, 0.043, 17.999], [8.44, 1.851, 22.051], [3.19, 0.735, 22.343], [3.145, 7.18, 18.3], [1.44, 7.1, 22.05], [4.979, 9.806, 19.618], [10.189, 5.986, 22.343], [4.941, 3.319, 23.441], [9.733, 0.514, 11.864], [10.431, 8.492, 16.96], [4.994, 8.31, 17.732], [2.053, 3.314, 14.799], [7.768, 5.31, 17.798], [8.183, 8.378, 14.32], [9.777, 7.329, 14.736], [8.781, 5.648, 15.852], [3.617, 2.014, 14.471], [4.825, 8.529, 14.428], [1.707, 5.413, 15.667], [0.384, 5.256, 10.206], [5.317, 3.11, 18.728], [4.399, 0.321, 17.935], [0.086, 2.219, 14.196], [4.03, 2.8, 16.524], [10.006, 4.567, 14.65], [7.152, 2.939, 16.45], [3.243, 3.375, 20.047], [9.76, 5.514, 12.211], [8.99, 9.93, 15.249], [5.618, 4.013, 16.822]]}, "structure_after_r2SCAN": {"cell_angstrom": [10.5, 10.5, 29.0], "elements": "O O Si O O O O O O Si Si Si Si O O Si O Si O O O Si Si O O Si O O Si O O O O Si O Si Si O O Si O O O O O O O O Si O O O Si O O O O Si Si Si Si O Si Si O O O O O Si O O Hf O O Hf O Hf Hf O O O Hf Hf O O Hf O Hf O Hf O O O Hf O Hf O O O O O Hf O O O O O O O O O O O O O O O O Hf O O Hf Hf O O O Hf O O Hf Hf O O O Hf O O Hf Hf O Hf Hf Hf O La O O O Zr O Zr Zr O La O O O La O O O O La O Zr", "tags": "1100100101001000111011101110101010011110011010010110010101100001001110102121212121212111222222121111122122221112111121111112112222112222122121221111111111111111111111", "positions_angstrom": [[9.804, 3.322, 12.018], [4.563, 8.663, 9.752], [0.344, 5.976, 6.058], [9.718, 9.804, 5.246], [3.021, 4.868, 9.173], [4.152, 6.838, 7.745], [7.251, 0.693, 5.131], [7.704, 5.54, 11.488], [0.529, 8.757, 7.365], [6.071, 8.926, 10.387], [0.458, 9.596, 8.737], [3.5, 6.407, 6.318], [6.142, 5.663, 13.641], [6.832, 5.11, 6.608], [0.654, 3.058, 7.789], [5.507, 4.121, 6.476], [6.818, 10.178, 9.652], [9.795, 9.568, 11.479], [7.893, 5.584, 8.954], [6.113, 8.684, 7.75], [1.609, 2.233, 10.169], [4.492, 4.15, 9.358], [6.927, 5.952, 10.176], [4.323, 5.068, 5.861], [0.699, 8.807, 11.947], [2.09, 8.437, 11.124], [5.187, 5.374, 14.971], [5.189, 3.599, 7.984], [0.464, 2.091, 9.054], [5.562, 2.706, 5.604], [5.49, 5.229, 10.026], [8.28, 10.356, 7.334], [5.589, 1.825, 13.522], [6.818, 10.139, 8.017], [4.544, 0.043, 5.214], [2.732, 2.809, 11.19], [1.961, 5.372, 10.315], [5.82, 9.165, 11.954], [9.745, 9.353, 9.835], [5.759, 1.071, 5.768], [3.595, 9.379, 7.365], [5.187, 6.621, 12.666], [4.165, 2.923, 10.403], [9.48, 6.137, 6.987], [2.283, 4.345, 11.598], [8.721, 3.647, 7.338], [3.735, 7.748, 5.356], [1.801, 9.167, 9.68], [0.486, 8.895, 5.731], [9.464, 2.199, 9.675], [6.86, 7.562, 10.153], [1.92, 6.02, 6.535], [4.563, 8.34, 8.169], [7.477, 2.192, 11.542], [1.916, 9.595, 5.286], [7.539, 6.396, 14.058], [0.292, 7.362, 5.161], [4.779, 8.224, 12.791], [6.942, 2.575, 13.053], [8.717, 0.44, 5.862], [3.476, 9.358, 5.736], [0.119, 4.393, 5.579], [10.071, 3.192, 6.573], [9.074, 2.111, 11.235], [9.642, 1.796, 5.861], [0.574, 0.648, 8.361], [3.286, 8.661, 12.258], [2.736, 1.934, 12.541], [6.505, 4.136, 13.192], [8.234, 5.179, 7.475], [8.632, 8.885, 12.353], [5.866, 0.78, 7.364], [7.108, 6.267, 22.092], [10.719, 5.917, 19.902], [5.359, 7.381, 21.801], [4.78, 9.622, 15.983], [7.106, 4.894, 23.564], [5.226, 4.916, 19.579], [1.86, 3.604, 23.192], [9.143, 8.438, 18.4], [3.61, 4.895, 23.563], [7.034, 0.768, 19.969], [8.859, 8.854, 23.188], [3.845, 2.242, 18.24], [1.861, 10.109, 21.605], [3.463, 0.399, 15.184], [9.047, 5.028, 19.437], [3.158, 8.164, 16.318], [3.608, 6.267, 22.089], [3.608, 10.144, 23.564], [10.609, 1.021, 22.088], [10.609, 4.897, 23.565], [3.609, 2.454, 23.618], [7.109, 7.704, 23.617], [2.012, 9.957, 19.508], [1.86, 4.858, 21.608], [7.238, 7.425, 18.059], [10.111, 2.173, 16.141], [2.3, 6.855, 10.888], [10.867, 6.436, 16.542], [7.007, 8.756, 19.622], [8.857, 4.859, 21.609], [8.859, 3.603, 23.191], [7.782, 7.749, 16.197], [10.609, 2.455, 23.616], [3.608, 7.703, 23.614], [5.359, 2.132, 21.801], [10.609, 7.706, 23.616], [8.87, 0.698, 17.818], [2.67, 5.592, 17.692], [8.192, 2.084, 13.994], [8.857, 10.108, 21.604], [6.729, 10.298, 15.57], [1.641, 8.248, 18.593], [3.588, 0.889, 19.893], [10.598, 0.521, 19.891], [8.858, 7.383, 21.8], [3.575, 6.132, 19.951], [7.135, 5.882, 19.933], [8.151, 1.246, 15.895], [3.778, 8.85, 19.672], [10.005, 3.394, 19.114], [10.677, 1.826, 17.997], [7.108, 1.018, 22.091], [1.899, 3.009, 18.119], [5.487, 5.98, 17.852], [10.608, 10.147, 23.557], [1.86, 8.854, 23.188], [5.358, 10.105, 21.607], [1.86, 2.135, 21.801], [8.657, 10.063, 19.488], [1.943, 4.7, 19.345], [5.36, 4.856, 21.606], [7.11, 2.454, 23.617], [7.109, 10.145, 23.563], [5.359, 8.851, 23.19], [1.594, 0.357, 17.75], [8.858, 2.134, 21.8], [3.608, 1.018, 22.092], [3.53, 7.46, 18.151], [1.858, 7.384, 21.799], [5.41, 10.015, 19.4], [10.608, 6.269, 22.092], [5.36, 3.602, 23.19], [9.794, 0.698, 11.794], [10.854, 8.791, 16.608], [5.419, 8.529, 17.7], [2.273, 3.441, 14.709], [8.338, 5.594, 17.603], [8.049, 8.79, 14.383], [9.774, 7.68, 14.582], [9.174, 6.02, 15.595], [3.798, 2.088, 14.339], [5.153, 8.572, 14.314], [2.197, 5.552, 15.386], [0.395, 5.366, 10.073], [5.644, 3.329, 18.463], [4.85, 0.523, 17.688], [0.279, 2.5, 13.919], [4.319, 2.949, 16.295], [10.315, 4.888, 14.338], [7.373, 3.123, 16.237], [3.603, 3.627, 19.796], [9.762, 5.789, 12.046], [9.308, 10.198, 15.085], [5.856, 4.218, 16.55]]}, "run_times": ["melt and quench of 2 cells with the learned potential PET-MAD, 64 runs (166 atoms): 2,901 to 5,282 s each on 4 vCPUs (AMD EPYC, Intel Xeon).", "r²SCAN relaxation, 128 runs (166 atoms): 140 to 1,942 s each on 16 vCPUs (AMD EPYC, Intel Xeon).", "HSE06 single point, 4 runs (166 atoms): 425 to 568 s each on 16 vCPUs (AMD EPYC)."]}